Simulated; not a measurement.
{"formula": "RbI2", "space_group": "I4/mmm", "property": "band gap", "method": {"name": "HSE06, without phonons or spin–orbit coupling, but for the values that name the coupling", "program": "dft", "known_error": "In our tests on 150 semiconductors to which it gave 1 to 4 eV, HSE06 missed the measured gap by 0.3 eV on average, and was up to about 1 eV too narrow in ionic ones."}, "notes": ["HSE06's band edges were sought on its k-mesh, at points where the ground state's bands lie at or near their edges, and where its own levels pointed to a narrower gap. So a place that symmetry doesn't fix is usually taken from those bands, and is only rough.", "The change that spin–orbit coupling makes to the gap is from HSE06 made self-consistent with it.", "In our tests on 16 gaps under 4 eV, HSE06 with the coupling was 0.2 eV narrower than measured on average, and it can be 1 eV narrower in an ionic crystal.", "Coordinates of k are in the reciprocal axes of the conventional cell."], "structure": {"cell": {"a": 4.835, "c": 24.19}, "sites": [["Rb", "4e", 0, 0, 0.145], ["I", "4e", 0, 0, 0.3051], ["I", "4e", 0, 0, 0.4403]], "relaxed_in": "r²SCAN+rVV10", "starting_structure": "a calculated one, made by putting other elements into a structure from the Materials Project or the Crystallography Open Database and relaxing it with the learned potential PET-OMat"}, "values": {"band_gap_eV": 2.04, "gap_type": "indirect", "valence_top_at": "near k = (0.19, 0.15, 1)", "conduction_bottom_at": "zone-boundary point k = (0, 0, 1)", "least_direct_gap_eV": 2.12, "least_direct_gap_at": "near k = (0.11, 0.11, 1)", "band_gap_with_spin_orbit_eV": 1.91, "gap_type_with_spin_orbit": "indirect, but nearly direct", "least_direct_gap_with_spin_orbit_eV": 1.94}, "ground_state": {"method": "r²SCAN+rVV10", "program": "dft", "energy_above_hull_meV_per_atom": 35, "band_gap_eV": 1.67, "band_gap_with_spin_orbit_eV": 1.52, "magnetic_order": "none"}, "run_times": {"this_property": ["HSE06 single point with band energies, 2 runs (6 atoms): 12 s (25 k-points, bands at 3 k-points) and 16 s (49 k-points, bands at 6 k-points) on 16 vCPUs.", "HSE06+SOC single point with band energies (6 atoms, 25 k-points, bands at 3 k-points): 36 s on 16 vCPUs (AMD EPYC).", "Together these used 17 vCPU-minutes."]}}